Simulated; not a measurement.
{"formula": "Pd5InSi", "space_group": "P4/mmm", "property": "plasma frequency and Fermi velocity", "method": {"name": "r²SCAN", "program": "The DFT code and BoltzTraP2 26.3.1", "known_error": "In our tests on 28 metals, its plasma frequencies missed the measured ones by 13% in the median and were mostly too high, most of all in the magnets Fe and FeSn, at 1.7 and 2.6 times the measured."}, "notes": ["BoltzTraP2 interpolated the bands from 192 irreducible k-points. The sums over the Fermi surface are at 300 K, without spin–orbit coupling. The plasma frequency is Drude's, unscreened. All electrons are taken to have one mean free path λ, which isn't calculated. Correlations that make electrons heavier are left out."], "structure": {"cell": {"a": 3.974, "c": 6.938}, "sites": [["Pd", "1a", 0, 0, 0], ["Pd", "4i", 0, 0.5, 0.2965], ["In", "1c", 0.5, 0.5, 0], ["Si", "1b", 0, 0, 0.5]], "relaxed_in": "r²SCAN", "starting_structure": "a calculated one, made by putting other elements into a structure from the Materials Project or the Crystallography Open Database and relaxing it with the learned potential PET-OMat"}, "values": {"plasma_frequency_eV": 5.34, "rms_fermi_velocity_1e5_m_per_s": 8.0, "resistivity_times_mean_free_path_1e-16_ohm_m2": 14.4, "lowest_plasma_frequency_eV": 5.28, "highest_plasma_frequency_eV": 5.48, "resistivity_times_mean_free_path_along_best_axis_1e-16_ohm_m2": 12.8, "resistivity_times_mean_free_path_along_worst_axis_1e-16_ohm_m2": 15.5}, "ground_state": {"method": "r²SCAN", "program": "dft", "energy_above_hull_meV_per_atom": 0, "magnetic_order": "none"}, "notes_on_the_results": {"notes": ["The plasma frequency is 5.28 eV in the ab plane and 5.48 along c, with a root mean square of 5.34. On their own k-mesh, these sums have 0.27 states per eV and atom at the Fermi level.", "The resistivity times λ is 15.5 × 10⁻¹⁶ Ω m² in the ab plane and 12.8 along c, with a harmonic mean of 14.4."]}, "run_times": {"this_property": ["r²SCAN single point with band energies, 2 runs (7 atoms, 392 k-points): 14 s (bands at 75 k-points) and 17 s (bands at 192 k-points) on 4 vCPUs (AMD EPYC).", "r²SCAN single point with band energies (7 atoms, 392 k-points, bands at 320 k-points): 11 s on 16 vCPUs (AMD EPYC).", "BoltzTraP2, band interpolation and Boltzmann transport, 2 runs (7 atoms, 5 bands): 11 s (75 irreducible k-points) and 12 s (192 irreducible k-points) on 4 vCPUs (AMD EPYC).", "Together these used 6.5 vCPU-minutes."]}}